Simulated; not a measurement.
{"formula": "Ti4Ir5Zn", "space_group": "P4/mmm", "property": "plasma frequency and Fermi velocity", "method": {"name": "r²SCAN", "program": "The DFT code and BoltzTraP2 26.3.1", "known_error": "In our tests on 28 metals, its plasma frequencies missed the measured ones by 13% in the median and were mostly too high, most of all in the magnets Fe and FeSn, at 1.7 and 2.6 times the measured."}, "notes": ["BoltzTraP2 interpolated the bands from 2277 irreducible k-points. The sums over the Fermi surface are at 300 K, without spin–orbit coupling. The plasma frequency is Drude's, unscreened. All electrons are taken to have one mean free path λ, which isn't calculated. Correlations that make electrons heavier are left out."], "values": {"plasma_frequency_eV": 3.84, "rms_fermi_velocity_1e5_m_per_s": 3.49, "resistivity_times_mean_free_path_1e-16_ohm_m2": 14.5, "lowest_plasma_frequency_eV": 2.21, "highest_plasma_frequency_eV": 4.43, "resistivity_times_mean_free_path_along_best_axis_1e-16_ohm_m2": 11.0, "resistivity_times_mean_free_path_along_worst_axis_1e-16_ohm_m2": 41.2}, "structure": {"cell": {"a": 2.962, "c": 16.665}, "sites": [["Ti", "2g", 0, 0, 0.1037], ["Ti", "2g", 0, 0, 0.3096], ["Ir", "1c", 0.5, 0.5, 0], ["Ir", "2h", 0.5, 0.5, 0.2081], ["Ir", "2h", 0.5, 0.5, 0.4023], ["Zn", "1b", 0, 0, 0.5]], "relaxed_in": "r²SCAN", "starting_structure": "a calculated one from the Alexandria database"}, "ground_state": {"method": "r²SCAN", "program": "dft", "energy_above_hull_meV_per_atom": 46, "magnetic_order": "none"}, "notes_on_the_results": {"notes": ["The plasma frequency is 4.43 eV in the ab plane and 2.21 along c, with a root mean square of 3.84. On their own k-mesh, these sums have 0.68 states per eV and atom at the Fermi level.", "The resistivity times λ is 11.0 × 10⁻¹⁶ Ω m² in the ab plane and 41.2 along c, with a harmonic mean of 14.5."]}, "run_times": {"this_property": ["r²SCAN single point with band energies (10 atoms, 507 k-points, bands at 63 k-points): 23 s on 4 vCPUs (Intel Xeon).", "r²SCAN single point with band energies, 10 runs (10 atoms, 507 k-points): from 13 s (bands at 156 k-points) to 31 s (bands at 918 k-points) on 16 vCPUs (Intel Xeon), summing to 3.6 min.", "BoltzTraP2, band interpolation and Boltzmann transport, 5 runs (10 atoms, 13 bands): from 6 s (63 irreducible k-points) to 38 s (2,277 irreducible k-points) on 4 vCPUs (AMD EPYC), summing to 81 s.", "Together these used 65 vCPU-minutes."]}}